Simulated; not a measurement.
{"formula": "TiNiSn", "space_group": "F-43m", "property": "Raman spectrum", "method": {"name": "harmonic modes at Γ, from force constants, Born charges and Raman tensors by perturbation theory in r²SCAN, with Placzek's formula for a powder's areas at 532 nm and 300 K, off resonance", "program": "The DFT code, with our own scripts for the modes, their symmetries and their areas", "known_error": "In our tests on 40 insulators, half of 110 measured Raman lines were met within 1.4%, and nine in ten within 7%; the line of largest area was the one that is measured strongest in 8 of 10 crystals (whose spectra we took from memory), and no efficiency was set against a measured one."}, "notes": ["Strongest means of largest area. Widths aren't calculated, and a narrow line may stand taller.", "The values leave out spin–orbit coupling.", "The remaining notes are on the crystal's structure and ground state.", "In an intermetallic compound, boride, carbide or silicide of a transition metal, the gap in r²SCAN can be too wide as well as too narrow."], "caution": "Some of these results are doubtful; see the notes after them.", "structure": {"cell": {"a": 5.905}, "sites": [["Ti", "4a", 0, 0, 0], ["Ni", "4c", 0.25, 0.25, 0.25], ["Sn", "4b", 0.5, 0.5, 0.5]], "relaxed_in": "r²SCAN", "starting_structure": "a calculated one from the Materials Project"}, "values": {"lines_allowed_by_symmetry": 2, "strongest_line_cm-1": 252, "strongest_line_percent_of_area": 65, "strongest_line_efficiency_1e-9_per_cm_per_sr": 9900, "total_efficiency_1e-9_per_cm_per_sr": 15000, "lines": [{"frequency_cm-1": 224, "symmetry": "T2", "area_percent_of_strongest": 53, "kinetic_energy_and_motion": "Sn 47%, Ti 30%, Ni 23%"}, {"frequency_cm-1": 252, "symmetry": "T2", "area_percent_of_strongest": 100, "kinetic_energy_and_motion": "Ni 51%, Ti 49%"}], "optical_modes_by_where_symmetry_allows_them": {"Raman and infrared": "2T2"}, "mean_electronic_permittivity": 21.45}, "measured": ["The measured highest Raman-active phonon that isn't an LO mode is 255 cm⁻¹, at 80 K, by Raman spectroscopy (quoted by Hermet et al., arXiv:1309.7195, 2013).", "A measured frequency includes anharmonicity, which a harmonic one leaves out, and a mode that the measurement doesn't see can lie higher."], "ground_state": {"method": "r²SCAN", "program": "dft", "energy_above_hull_meV_per_atom": 0, "magnetic_order": "none"}, "notes_on_the_results": {"notes": ["With a least direct gap of only 1.37 eV in r²SCAN, the Raman strengths are rough, and in our test a gap of 1.2 eV gave ZnO the wrong strongest line. They grow fast as a gap narrows, so any error in the gap shows in them, and a laser of 2.33 eV that is near the real gap, or above it, gives other strengths, by resonance.", "Polar modes are given at their transverse frequencies, with only the Raman area that is scattered within about 15 cm⁻¹ of those. Their longitudinal and oblique waves scatter at other frequencies, up to 290 cm⁻¹, and are left out of the lines, the total and the shares.", "A separate calculation of its harmonic spectrum, by frozen waves, found no imaginary mode at its own wavevectors.", "The remaining notes are on the crystal's structure and ground state.", "Learned potentials relaxed some other structures of this formula and put them higher, and DFT didn't calculate them, so one may still be lower."]}, "run_times": {"this_property": ["r²SCAN DFPT Γ-point phonons, permittivity and Born charges with their ground state (3 atoms, 432 k-points, further k-points of its own for the field's response): 15 s on 4 vCPUs (AMD EPYC).", "r²SCAN DFPT Raman tensors and χ⁽²⁾ with their ground state (3 atoms, 6×6×6 k-mesh, further k-points of its own for the field's response): 19 s on 16 vCPUs (AMD EPYC).", "Together these used 6.1 vCPU-minutes."]}}